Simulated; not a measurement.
{"formula": "CoPO4", "space_group": "P2_1", "property": "relaxed structure and formation energy", "method": {"name": "r²SCAN+U (U = 2.3 eV on Co)", "program": "dft", "known_error": "On oxides and halides with a U in our tests, it missed measured formation enthalpies by 0.03 eV per atom and volumes by 1% on average. Its competing phases and elements may have used any of our builds. Put on one zero, their energies agreed within 0.13 meV per atom in nine of ten, but about one magnetic run in fifty ended in another state."}, "notes": ["The hull is built from a list of measured and predicted phases of these elements, in the same method. Most of those were relaxed by a learned potential and then loosely by DFT, which in a few left the potential's cell as it was.", "The energies of the metals with a U, and of O₂, F₂ and Cl₂, each have a shift that is fitted to measured formation enthalpies.", "A label such as O1 counts that element's sites, in the structure's order.", "The formation energy is relative to Co's fitted energy, black P (measured enthalpies usually start from red P or else from white P, which lies higher) and O₂'s fitted energy.", "Its gap is called direct or indirect in the zone of the magnetic cell, which is twice as large as the crystal's primitive cell and folds its bands.", "In our tests on oxides, the gap in r²SCAN with a U missed measured ones by 0.5 eV on average, and was about as often too wide as too narrow.", "r²SCAN+U can choose the wrong magnetic order, or give one to a crystal that really has none."], "caution": "Some of these results are doubtful; see the notes after them.", "structure": {"cell": {"a": 4.868, "b": 8.337, "c": 5.177, "beta": 119.09}, "sites": [["Co", "2a", 0.033, 0, 0.3079], ["P", "2a", 0.2954, 0.633, 0.3309], ["O", "2a", 0.0947, 0.5258, 0.4165], ["O", "2a", 0.1587, 0.8022, 0.2558], ["O", "2a", 0.2962, 0.5572, 1.061], ["O", "2a", 0.3657, 0.1431, 0.4138]], "relaxed_in": "r²SCAN+U (U = 2.3 eV on Co)", "before_relaxation": {"source": "a calculated one from the Open Quantum Materials Database", "space_group": "P2_1", "cell": {"a": 4.718, "b": 7.995, "c": 4.856, "beta": 115.26}, "sites": [["Co", "2a", 0.0857, 0, 0.4086], ["P", "2a", 0.2342, 0.6327, 0.2298], ["O", "2a", 0.0544, 0.4843, 0.2867], ["O", "2a", 0.065, 0.7928, 0.2538], ["O", "2a", 0.2324, 0.6142, 0.9133], ["O", "2a", 0.4217, 0.1413, 0.5297]]}}, "values": {"formation_energy_eV_per_atom": -1.88, "energy_above_hull_meV_per_atom": 76, "band_gap_eV": 1.58, "gap_is_direct": false, "least_direct_gap_eV": 1.61, "density_g_per_cm3": 2.78, "volume_Å3_per_atom": 15.3, "magnetic_order": "antiferromagnetic", "kind_of_order_is_decided_in_this_method": true, "net_moment_μB_per_formula_unit": 0.0, "dimensions_of_bonding": 3, "is_polar": true, "nearest_neighbours_Å": {"P–O": 1.53, "Co–O": 1.82}, "neighbours": {"Co": "4 O (2 at 1.82, 1 at 1.86 and 1 at 1.87 Å) [CoO₄ tetrahedron, angles 105 to 119°]", "P": "4 O (2 at 1.53 and 2 at 1.54 Å)", "O1": "1 P at 1.54 Å and 1 Co at 1.82 Å (P–O–Co 143°)", "O2": "1 P at 1.53 Å and 1 Co at 1.82 Å (P–O–Co 159°)", "O3": "1 P at 1.54 Å and 1 Co at 1.86 Å (P–O–Co 131°)", "O4": "1 P at 1.53 Å and 1 Co at 1.87 Å (P–O–Co 129°)"}, "lowest_mixture_of_other_formulas": [{"formula": "Co2P2O7", "space_group": "P2_1/c", "share_of_atoms": 0.917, "formation_energy_eV_per_atom": -2.133, "structure_is_from": "the Materials Project"}, {"formula": "O2", "share_of_atoms": 0.083}], "energy_above_that_mixture_meV_per_atom": 76}, "notes_on_the_results": {"notes": ["DFT reaches this structure both by itself and after a learned potential has taken the relaxation's first steps. No distortion of lower symmetry was looked for, except any that an order of spins or orbitals brings, so the crystal may be unstable against one.", "The crystal's relaxation moved far from the starting structure.", "Through its 4 O, Co shares corners with 4 P. Through its 4 O, P shares corners with 4 Co.", "Another structure of this formula, one from the Materials Project in space group Cmcm, lies 61 meV per atom below the crystal. That structure has a formation energy of −1.941 eV per atom and 10.6 Å³ per atom, and is listed with 12 atoms in its primitive cell. On its own mesh of k-points, that structure's gap is 1.4 eV in r²SCAN+U (a full calculation may find another magnetic order, and a gap that differs by about 1 eV).", "Another structure of this formula, one from the Materials Project in space group Pnma, lies 54 meV per atom below the crystal.", "Occupations of the d shells' natural orbitals, out of 1 for each spin, with U = 2.3 eV on Co: Co, majority 1.00 × 2, 0.99 × 3 and minority 1.00, 0.28, 0.26, 0.19, 0.17.", "The electrons with a U may settle in several states, and this is the lowest that a search found in this cell."]}, "run_times": {"relaxation_and_ground_state": ["The learned potential PET-OMat, first guess at the structure, which DFT may not use (12 atoms): 10 s on 4 vCPUs (Intel Xeon).", "r²SCAN+U single point, 24 runs: from 10 s (12 atoms, 32 k-points, light settings) to 53 s (12 atoms, 120 k-points, spin-polarised, light settings) on 4 vCPUs (Intel Xeon), summing to 13 min.", "r²SCAN+U single point, 7 runs (spin-polarised): from 17 s (24 atoms, 60 k-points, light settings) to 42 s (12 atoms, 256 k-points) on 16 vCPUs (Intel Xeon), summing to 3.2 min.", "r²SCAN+U search for the lowest filling of the orbitals, 3 runs (spin-polarised, light settings): from 43 s (24 atoms, 12 k-points) to 2.5 min (12 atoms, 18 k-points) on 4 vCPUs (Intel Xeon), summing to 4.4 min.", "r²SCAN+U relaxation, 3 runs (12 atoms, 48 k-points, spin-polarised): from 18 s (7 steps) to 49 s (16 steps) on 16 vCPUs (Intel Xeon), summing to 92 s.", "r²SCAN+U single point with band energies, 2 runs (24 atoms, 128 k-points, spin-polarised): 51 s (bands at 46 k-points) and 2.0 min (bands at 77 k-points) on 16 vCPUs (Intel Xeon).", "Together these used 3.2 vCPU-hours."]}}